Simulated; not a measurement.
{"formula": "K2NaNpO4", "space_group": "P2/m", "property": "magnetic ground state among collinear orders", "method": {"name": "r²SCAN", "program": "dft", "known_error": "On compounds of Ce, Yb and the actinides in our tests, it told rightly whether a magnet has a net moment or is an antiferromagnet in 29 of 41, and gave moments to 30 of 43 that have no magnetic order."}, "notes": ["The moments are spins alone, and a site's is that within a sphere whose radius is about 0.4 of its atom's shortest bond.", "A label such as O1 counts that element's sites, in the structure's order.", "The values with spin–orbit coupling rest on a further run, with no atom moved and the spins started along c. All the others leave it out. A small change in an actinide's spin doesn't show that the coupling matters little.", "A partly filled 5f shell has several states in r²SCAN, and a calculation can end in one that is up to 0.1 eV per atom above the lowest, with another gap and another ranking of the magnetic orders.", "The moments on neptunium are the spins alone, without the orbital moment, which opposes the spin and is usually as large or larger. The real moments on neptunium, and their order, may be quite different, or they may vanish.", "r²SCAN puts the filled 5f levels of neptunium too high and the empty ones too low, so the real gap may be much wider than r²SCAN's, as it was by 1.5 to 2 eV in our tests of three dioxides."], "caution": "Some of these results are doubtful; see the notes after them.", "structure": {"cell": {"a": 5.905, "b": 3.532, "c": 6.417, "beta": 107.81}, "sites": [["K", "1a", 0, 0, 0], ["K", "1e", 0.5, 0.5, 0], ["Na", "1f", 0, 0.5, 0.5], ["Np", "1g", 0.5, 0, 0.5], ["O", "2m", 0.2864, 0, 0.686], ["O", "2n", 0.2886, 0.5, 0.3072]], "relaxed_in": "r²SCAN", "starting_structure": "a calculated one from the Alexandria database"}, "values": {"magnetic_order": "ferromagnetic", "kind_of_order_is_decided_in_this_method": false, "net_moment_μB_per_formula_unit": 2.0, "magnetisation_T": 0.18, "site_moments_μB": {"Np": 1.73, "O1": -0.09}, "with_spin_orbit": {"sizes_of_spin_moments_μB": {"Np": 1.62}, "net_spin_moment_μB_per_formula_unit": 1.9}, "without_it_on_the_same_k_points": {"sizes_of_spin_moments_μB": {"Np": 1.73}, "net_spin_moment_μB_per_formula_unit": 2.0}, "list_of_orders": [{"order": "spins opposed in none of the Np–Np pairs at 3.53 Å, none at 5.91 Å and all at 6.42 Å", "energy_meV_per_magnetic_atom": 0.0}, {"order": "parallel spins", "energy_meV_per_magnetic_atom": 0}, {"order": "spins opposed in none of the Np–Np pairs at 3.53 Å, none at 5.91 Å and half at 6.42 Å", "energy_meV_per_magnetic_atom": 0.0}, {"order": "spins opposed in none of the Np–Np pairs at 3.53 Å, half at 5.91 Å and none at 6.42 Å", "energy_meV_per_magnetic_atom": 0.1}, {"order": "spins opposed in all of the Np–Np pairs at 3.53 Å, none at 5.91 Å and all at 6.42 Å", "energy_meV_per_magnetic_atom": 17.5}]}, "ground_state": {"method": "r²SCAN", "program": "dft", "energy_above_hull_meV_per_atom": 0}, "notes_on_the_results": {"notes": ["By their coarse meshes of k-points, the list's energies can be several meV off.", "The magnetic order is undecided, since the lowest states are too close to rank with confidence. One of them has opposed spins and no net moment, and the values are for another.", "This is the lowest state found from 14 collinear starts. The list's distances and energies, per Np, are from rougher runs with fewer k-points, on the structure relaxed from parallel spins. With the full k-points, and relaxed only where that promised a gain, the best other state lies within 0.1 meV per Np of it. The list leaves out further states, from +0.1 up."]}}